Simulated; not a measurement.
{"material": "amorphous Al₆₉Zr₁₆Ti₁₀Hf₅ oxide", "family": "amorphous high-κ oxides", "design": {"base": "Al", "second": "Zr", "second_percent": 16, "third": "Hf", "third_percent": 5, "fourth": "Ti", "fourth_percent": 10, "nitrogen": 0}, "nominal_atomic_percent": {"Al": 25.99, "Hf": 1.88, "O": 62.34, "Ti": 3.77, "Zr": 6.03}, "method": "The learned potential PET-MAD-S 1.6 cooled 6 melts of about 100 atoms (starting temperature 3100 to 3300 K) at 67 to 73 K/ps, with its pressure corrected to DFT's, to 45% of their starting temperature, and then to 300 K in a few ps. r²SCAN+rVV10 then relaxed each glass's atoms and volume at 0 K. Springs kept the hot anions from pairing. So fast a quench leaves more disorder than a real glass has, and the composition may really crystallise or unmix. VASP then calculated the cells in r²SCAN+rVV10 at one k-point, without spin. A cell counts as relaxed if no force is over 0.15 eV/Å. A learned potential proposes how the ions follow a strain or a field, and directions in which it slides are pinned. That can leave one cell's modulus a fifth too high. The moduli are Voigt's averages, an upper bound. Neighbours are counted within 1.32 times the cation's usual distance to its three nearest anions, and their means are over the cations. The mean bond length averages each kind of bond's median. The formation energy is from the elements' crystals and molecules, whose runs had their own cutoff and k-meshes, with no correction. The electrons' responses are plain r²SCAN's. The spectrum is of independent electrons on a finer mesh, with the empty bands raised by HSE06's shift. Tauc's line is fitted where α is 30,000 to 200,000 per cm, and no gap is given where it ends well below the cells' lowest transitions. The index is at 633 nm, from ε∞ in a finite field, with that spectrum's dispersion.", "check_against_measurements": {"summary": "Against measurements on dense films and bulk glasses of oxides and oxynitrides, this method's mean error, and its root-mean-square error in a change, were: density 1% low and 5% (45 cases); Young's modulus 18% low and 21% (29 cases); index 1% high and 3% (34 cases); dielectric constant κ 3% low and 37% (76 cases); Tauc gap 13% low and 23% (31 cases, and 1 with no value). Over amorphous materials of all sorts, they were 1% high and 2% for 50 bond lengths, and 1% high and 13% for 53 coordination numbers. No formation energy or thermal conductivity was compared.", "properties": {"density": {"bar": "met", "least_change_taken_as_resolved": "12%"}, "Young's modulus": {"bar": "missed, with an error in a change of 21% (23% among films), against a bar of 11% and 64% for predicting no change", "least_change_taken_as_resolved": "26%"}, "refractive index": {"bar": "missed, with an error in a change of 4.1% among films, against a bar of 3.5% and 19% for predicting no change", "least_change_taken_as_resolved": "7%"}, "dielectric constant κ": {"bar": "missed, with an error in a change of 37% (45% among films), against a bar of 15% and 90% for predicting no change", "least_change_taken_as_resolved": "57%"}, "Tauc gap": {"bar": "missed, with an error in a change of 23%, against a bar of 9% and 39% for predicting no change", "least_change_taken_as_resolved": "26%"}, "mean bond length": {"bar": "missed, with an error in a change of 2.7% among films, against a bar of 2% and 22% for predicting no change", "least_change_taken_as_resolved": "4%"}, "mean coordination number": {"bar": "missed, with an error in a change of 13% (15% among films), against a bar of 10% and 69% for predicting no change", "least_change_taken_as_resolved": "17%"}}}, "density_g_per_cm3": {"mean": 4.134, "standard_error": 0.051, "cells": 6}, "youngs_modulus_gpa": {"mean": 158.034, "standard_error": 4.115, "cells": 6}, "refractive_index": {"mean": 1.885, "standard_error": 0.008, "cells": 4}, "static_dielectric_constant": {"mean": 12.692, "standard_error": 0.622, "cells": 4}, "tauc_gap_ev": {"mean": 4.475, "standard_error": 0.045, "cells": 4}, "mean_coordination": {"mean": 5.106, "standard_error": 0.025, "cells": 6}, "mean_bond_length_angstrom": {"mean": 1.911, "standard_error": 0.002, "cells": 6}, "formation_energy_ev_per_atom": {"mean": -3.334, "standard_error": 0.004, "cells": 6}, "reuss_lower_bound_on_youngs_modulus_gpa": 142.273, "neighbours": {"Al": {"O": {"number": 4.667, "median_distance_angstrom": 1.815}}, "Hf": {"O": {"number": 6.455, "median_distance_angstrom": 2.111}}, "O": {"Al": {"number": 1.947, "median_distance_angstrom": 1.815}, "Hf": {"number": 0.19, "median_distance_angstrom": 2.111}, "Ti": {"number": 0.332, "median_distance_angstrom": 1.951}, "Zr": {"number": 0.618, "median_distance_angstrom": 2.133}}, "Ti": {"O": {"number": 5.391, "median_distance_angstrom": 1.951}}, "Zr": {"O": {"number": 6.417, "median_distance_angstrom": 2.133}}}, "spectrum": {"note": "Near and below the gap it includes the defect states that so fast a quench leaves.", "photon_energy_ev": [3.5, 4.0, 4.5, 5.0, 5.5, 6.0, 6.5, 7.0, 7.5], "epsilon_2": [0.0, 0.001, 0.011, 0.179, 0.489, 0.98, 1.458, 1.85, 2.303]}, "notes_on_the_results": {"remarks": ["HSE06's highest filled and lowest empty levels at Γ, which may be a defect's, lie 4.53, 4.70, 4.09, 4.19 eV apart in the cells. It puts the six levels on each side of the gap 1.30 eV further apart, on average, than r²SCAN does.", "Tauc's line is fitted to the cells' mean r²SCAN spectrum of independent electrons, raised by that much, where α is 30,000 to 200,000 cm⁻¹. α first reaches 10,000 cm⁻¹ at 4.85 eV and 100,000 cm⁻¹ at 5.75 eV.", "The cells' own indices are 1.883, 1.903, 1.889, 1.864, and those cells' mean density is 4.169 g/cm³."]}, "run_times": ["melt and quench on the learned potential PET-MAD-S 1.6 (with VASP's single points, to correct its pressure), 6 runs (98 to 101 atoms): 6,906 to 7,169 s each on 4 vCPUs (AMD EPYC).", "r²SCAN+rVV10 relaxation in VASP, 6 runs (98 to 101 atoms): 237 to 1,777 s each on 16 vCPUs (AMD EPYC, Intel Xeon).", "r²SCAN response to a field in VASP, 4 runs (98 to 101 atoms): 913 to 1,598 s each on 16 vCPUs (AMD EPYC).", "r²SCAN+rVV10 force constants in VASP, 4 runs (98 to 101 atoms): 616 to 815 s each on 16 vCPUs (AMD EPYC).", "r²SCAN+rVV10 elastic constants in VASP, 6 runs (98 to 101 atoms): 742 to 9,759 s each on 16 vCPUs (AMD EPYC, Intel Xeon).", "HSE06 levels in VASP, 4 runs (98 to 101 atoms): 131 to 188 s each on 16 vCPUs (AMD EPYC).", "r²SCAN optical spectrum in VASP, 4 runs (98 to 101 atoms): 466 to 999 s each on 16 vCPUs (AMD EPYC, Intel Xeon)."]}